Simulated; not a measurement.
{"formula": "Ag7PdF12", "space_group": "R-3", "property": "electric field gradients and quadrupole couplings", "method": {"name": "r²SCAN", "program": "dft", "known_error": "In our tests on 74 crystals, none a known magnet or with a U, 83 quadrupole couplings lay typically 10% from the measured ones, but small ones can be far off, and in four salts with nearly degenerate d orbitals Fe's Mössbauer splittings were mostly 1.6 to 3 times too large."}, "notes": ["The gradients are for atoms at rest. Vzz is the tensor's principal value of largest size. A site's number counts its element's sites in the structure's order.", "The gradients are those of the magnetic state, whose order, uneven filling of the orbitals or slight distortion can give a site a gradient or an asymmetry that the structure's symmetry forbids. Where it makes a site's atoms differ, the largest is given.", "The remaining notes are on the crystal's structure and ground state.", "Without a U, r²SCAN can turn an insulating oxide or halide with moments into a metal.", "r²SCAN can give a metal moments that are too large, or that the real one lacks, and can choose the wrong order."], "caution": "Some of these results are doubtful; see the notes after them.", "values": {"sites": {"Ag1": {"Vzz_1e21_V_per_m2": -4.62, "asymmetry": 0.0, "Vzz_axis": "along c"}, "Ag2": {"Vzz_1e21_V_per_m2": -6.16, "asymmetry": 0.43, "Vzz_axis": "at right angles to c (towards a neighbouring F)"}, "Pd": {"Vzz_1e21_V_per_m2": null}, "F1": {"Vzz_1e21_V_per_m2": 19.4, "asymmetry": 0.25}, "F2": {"Vzz_1e21_V_per_m2": 8.36, "asymmetry": 0.93}}}, "structure": {"cell": {"a": 12.529, "c": 6.579}, "sites": [["Ag", "3a", 0, 0, 0], ["Ag", "18f", 0.0092, 0.4338, 0.8221], ["Pd", "3b", 0, 0, 0.5], ["F", "18f", -0.0072, 0.1204, 0.3202], ["F", "18f", 0.0545, 0.6241, 0.7901]], "relaxed_in": "r²SCAN", "starting_structure": "a calculated one from the Alexandria database"}, "ground_state": {"method": "r²SCAN", "program": "dft", "energy_above_hull_meV_per_atom": 67, "magnetic_order": "ferromagnetic", "kind_of_order_is_decided_in_this_method": false}, "notes_on_the_results": {"notes": ["In 10²¹ V/m², Vzz comes out as +1.83 (asymmetry 0.00) at Pd. That isn't given as a value, since it's what is left of large parts that cancel, on which our codes have disagreed.", "By Löwdin's projections, Ag1's d orbitals hold 9.98 electrons, and dxy + dx²−y² − (dxz + dyz)/2 − dz² is +0.01, with z along the axis of Vzz; Ag2's d orbitals hold 9.78 electrons, and dxy + dx²−y² − (dxz + dyz)/2 − dz² is +0.11, with z along the axis of Vzz. These counts move charge from anions to cations, so they compare only between sites with like neighbours, and to about 0.03 electron. A positive imbalance makes Vzz more positive, but uneven p orbitals, which aren't counted, often outweigh it.", "At F1 and F2, a coarser mesh of k-points may change the gradient by up to a quarter, or by 0.04 × 10²¹ V/m² where it is small.", "Where the asymmetry is near 1, Vzz's sign and axis say little.", "The remaining notes are on the crystal's structure and ground state.", "The magnetic order is undecided, since the lowest states are too close to rank with confidence.", "The ground state's Fermi level lies about 0.3 eV below a gap of about 0.4 eV, with 1 hole between them for every 20 atoms."]}, "run_times": {"this_property": ["r²SCAN single point with electric field gradients, 2 runs (20 atoms, spin-polarised): 53 s (320 k-points) and 97 s (625 k-points) on 16 vCPUs (AMD EPYC).", "r²SCAN single point (20 atoms, 320 k-points, spin-polarised): 67 s on 16 vCPUs (AMD EPYC).", "Together these used 58 vCPU-minutes."]}}